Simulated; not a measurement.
{"formula": "RuGa2", "space_group": "Fddd", "property": "refractive index and optical absorption", "method": {"name": "r²SCAN by independent particles, moved to HSE06's gap, without excitons, local fields, phonons or spin–orbit coupling", "program": "dft", "known_error": "In our tests on 54 crystals with direct gaps over 1.2 eV, it missed the refractive index measured below the gap by 3% on average, while Abbe numbers were about a quarter too high, and absorption near the edge was often only half the measured."}, "notes": ["The onsets share the error of HSE06's gap. In our tests on 13 compounds of Ru, Rh or Os without moments, to which it gave under 2.3 eV, HSE06's gap was always wider than the measured one, by 0.35 eV on average.", "Coordinates of k are in the reciprocal axes of the conventional cell.", "The remaining notes are on the crystal's structure and ground state.", "In an intermetallic compound, boride, carbide or silicide of a transition metal, the gap in r²SCAN can be too wide as well as too narrow."], "caution": "Some of these results are doubtful; see the notes after them.", "values": {"refractive_index_at_long_wavelengths": 4.69, "electronic_permittivity": 22.0, "refractive_index_at_589_nm": 5.15, "refractive_index_at_589_nm_by_polarisation": {"along a": 5.58, "along b": 4.79, "along c": 5.08}, "birefringence_at_long_wavelengths": 0.434, "birefringence_at_589_nm": 0.782, "abbe_number": null, "onset_of_direct_absorption_at_1_per_μm_eV": 1.52, "onset_above_band_gap_eV": 0.94, "onset_of_direct_absorption_at_10_per_μm_eV": 1.65, "direct_absorption_at_589_nm_per_μm": 70, "efficiency_of_an_ideal_solar_cell_0.5_μm_thick_by_direct_absorption_percent": 7.7}, "structure": {"origin_choice": 2, "cell": {"a": 4.727, "b": 8.186, "c": 8.681}, "sites": [["Ru", "8a", 0.125, 0.125, 0.125], ["Ga", "16f", 0.125, 0.4554, 0.125]], "relaxed_in": "r²SCAN", "starting_structure": "a calculated one from the Materials Project"}, "ground_state": {"method": "r²SCAN", "program": "dft", "energy_above_hull_meV_per_atom": 0, "magnetic_order": "none"}, "notes_on_the_results": {"notes": ["Every transition is moved up by 0.37 eV, which makes the least direct gap 1.50 eV, as in HSE06. The band gap in HSE06 is 0.58 eV, and without phonons nothing is absorbed between the two.", "The transition across r²SCAN's least direct gap, at a point near k = (0, 0, 0.56), is allowed: its Kane energy 2|p|²/m is 3.3 eV, as a mean over polarisations (0.00 along a, 0.00 along b and 10 along c).", "The polarisations' onsets lie close together: their spread, from where one reaches 1 per μm to where all do, is 0.07 eV.", "Up to 8 eV, the mean ε₂, smoothed, has peaks of 35 at 2.0 eV and 21 at 5.6 eV.", "Light of 589 nm lies above the direct gap, so the index there is the real part of a complex one, which we haven't tested and which can change fast with the wavelength. The mean index doesn't rise from 656 nm to 486, where it is 6.23 and 3.93, so it has no Abbe number.", "Sunlight (AM1.5G) offers 63.1 mA/cm² above the band gap of 0.58 eV, of which a film 500 nm thick on a mirror, with no reflection at its front, absorbs 28.3. With only the radiative loss of a perfect absorber with that gap, a film's efficiency would be 7.7%. That counts only direct absorption. With so indirect a gap a real film also absorbs with a phonon's help, as silicon does, and could be far more efficient."]}, "run_times": {"this_property": ["HSE06 single point with band energies (6 atoms, 180 k-points, bands at 6 k-points): 18 min on 16 vCPUs (Intel Xeon).", "r²SCAN single point with independent-particle optics, 2 runs (6 atoms, 360 k-points): 5 s (1 k-point for the optics, 19 empty bands) and 52 s (29 empty bands) on 4 vCPUs (AMD EPYC).", "Together these used 4.8 vCPU-hours."]}}